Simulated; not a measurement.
{"formula": "ScIr", "space_group": "Pm-3m", "property": "relaxed structure and ground state", "method": {"name": "vdW-DF2", "program": "VASP 6.6.1", "in_general": "The crystal is relaxed with density functional theory in VASP, a plane-wave PAW code, using vdW-DF2, a nonlocal van der Waals functional, with spin. DFT starts from a learned potential's guess (PET-MAD or PET-OMat) where that lies near the starting structure, and from the starting structure too where the guess goes far. A few collinear magnetic orders are tried wherever a moment survives, and the relaxation keeps the starting symmetry unless such an order lowers it. All this is at 0 K, for perfectly ordered crystals, without zero-point energy, spin–orbit coupling or a Hubbard U. VASP gives the energies, forces and stresses, and our own optimiser moves the atoms and the cell, with the stress corrected for the finite cutoff."}, "structure": {"cell": {"a": 3.3}, "sites": [["Sc", "1a", 0, 0, 0], ["Ir", "1b", 0.5, 0.5, 0.5]], "relaxed_in": "vdW-DF2", "starting_structure": "a measured one from the Crystallography Open Database", "before_relaxation": {"space_group": "Pm-3m", "cell": {"a": 3.206}, "sites": [["Sc", "1a", 0, 0, 0], ["Ir", "1b", 0.5, 0.5, 0.5]]}}, "values": {"volume_Å3_per_atom": 17.97, "density_g_per_cm3": 10.96, "formation_energy_eV_per_atom": -1.181, "band_gap_eV": 0.0, "magnetic_order": "none"}, "measured": ["Measured at an unlisted temperature: a = 3.206 Å (Transactions of the Metallurgical Society of AIME 224, 1082, 1962; COD 1537629). The relaxed volume is 9.1% larger."], "notes_on_the_results": {"notes": ["Relaxed ScIr: space group Pm-3m, 2 atoms in the primitive cell, 17.97 Å³ per atom, 10.96 g/cm³", "Neighbours: Sc has 8 Ir at 2.86 Å and 6 Sc at 3.30 Å. Ir has 8 Sc at 2.86 Å and 6 Ir at 3.30 Å.", "Formation energy: −1.181 eV per atom, from hcp Sc (space group P6_3/mmc) and fcc Ir (space group Fm-3m).", "Magnetism: no moments. No lower state came from starting with parallel spins.", "Band gap (vdW-DF2): none, so it is a metal. The density of states at the Fermi level, averaged over about 0.1 eV, is 0.32 per eV per atom."]}, "run_times": {"this_calculation": ["VASP, vdW-DF2 single point, 3 runs (2 atoms, light settings): from 13 s (1,024 k-points) to 26 s (1,024 k-points, spin-polarised) on 16 vCPUs (AMD EPYC), summing to 62 s.", "The learned potential PET-OMat, finite-difference Hessian to precondition DFT's relaxation, 2 runs (2 atoms): 4 s each on 4 vCPUs (AMD EPYC).", "VASP, vdW-DF2 relaxation, 2 runs (2 atoms, 3 steps): 47 s (1,372 k-points) and 71 s (3,456 k-points) on 16 vCPUs (AMD EPYC).", "VASP, vdW-DF2 single point with band energies (2 atoms, 1,372 k-points, bands at 118 k-points): 25 s on 16 vCPUs (AMD EPYC).", "Together these used 55 vCPU-minutes."]}}